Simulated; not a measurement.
{"series": "Ge on N in cubic BN", "what_changes": "the dopant's concentration, and with it the shape of its ordered array", "about": "These values are gathered from the members' own records, and the series may have further members that aren't given here. A pair of members is compared in the methods that have both. The methods disagree on it if two put it in opposite orders, each by more than any stated margin, and it's otherwise too close to tell if one is within that margin. Signs are counted likewise. A percentage is null where the mean size is within the margin. Agreement between methods doesn't show that they're right.", "quantities": [{"quantity": "free electrons for each dopant, with holes negative", "methods_and_checks": ["Plane-wave PAW calculations in VASP 6.6.1 (our patched build) of ordered supercells with the undoped lattice, on r²SCAN's structures (with rVV10 in a layered host), with no spin–orbit coupling. Our own script unfolds their bands onto the host's."], "members": [{"member": "1.56% of the N sites (1.3×10²¹ cm⁻³)", "note": "It lowers its site's symmetry to the point group 3m. Another site or form lies close, and the other methods might prefer it. In HSE06, r²SCAN, TASK and LAK it has a moment. In HSE06, r²SCAN, TASK and LAK other states lie between the host's edges, so the cell's own gap is narrower.", "HSE06": 0.0, "r²SCAN": 0.0, "TASK": 0.0, "LAK": 0.0}, {"member": "3.12% of the N sites (2.7×10²¹ cm⁻³)", "note": "It lowers its site's symmetry to the point group 3m. Another site or form lies close, and the other methods might prefer it. In HSE06, r²SCAN, TASK and LAK it has a moment. In HSE06, r²SCAN, TASK and LAK other states lie between the host's edges, so the cell's own gap is narrower.", "HSE06": 0.0, "r²SCAN": 0.0, "TASK": 0.0, "LAK": 0.0}, {"member": "6.25% of the N sites (5.3×10²¹ cm⁻³)", "note": "Another site or form lies close, and the other methods might prefer it. In HSE06, r²SCAN, TASK and LAK it has a moment. In HSE06, r²SCAN, TASK and LAK its carriers are neither clearly free nor clearly bound. In HSE06, r²SCAN, TASK and LAK a band edge isn't well defined."}], "agreement": {"margin": 0.15, "all methods": {"on_each_member's_sign": {"agree": 0, "disagree": 0, "too_close_to_tell": 2}, "on_each_pair's_order": {"agree": 0, "disagree": 0, "too_close_to_tell": 1}}, "r²SCAN against HSE06": {"on_each_member's_sign": {"agree": 0, "disagree": 0, "too_close_to_tell": 2}, "on_each_pair's_order": {"agree": 0, "disagree": 0, "too_close_to_tell": 1}, "mean_difference": 0.0, "mean_absolute_difference_as_percent_of_the_mean_size": null, "mean_absolute_difference_in_changes_between_members_as_percent_of_their_mean_size": null}, "TASK against HSE06": {"on_each_member's_sign": {"agree": 0, "disagree": 0, "too_close_to_tell": 2}, "on_each_pair's_order": {"agree": 0, "disagree": 0, "too_close_to_tell": 1}, "mean_difference": 0.0, "mean_absolute_difference_as_percent_of_the_mean_size": null, "mean_absolute_difference_in_changes_between_members_as_percent_of_their_mean_size": null}, "LAK against HSE06": {"on_each_member's_sign": {"agree": 0, "disagree": 0, "too_close_to_tell": 2}, "on_each_pair's_order": {"agree": 0, "disagree": 0, "too_close_to_tell": 1}, "mean_difference": 0.0, "mean_absolute_difference_as_percent_of_the_mean_size": null, "mean_absolute_difference_in_changes_between_members_as_percent_of_their_mean_size": null}}}, {"quantity": "the gap between the cell's own filled and empty bands, at the undoped lattice, in eV", "methods_and_checks": ["Plane-wave PAW calculations in VASP 6.6.1 (our patched build) of ordered supercells with the undoped lattice, on r²SCAN's structures (with rVV10 in a layered host), with no spin–orbit coupling. Our own script unfolds their bands onto the host's. It's over the k-points that were run, and counts the dopant's own bands. It's negative where they overlap, and isn't given where the carriers are clearly free or a band is partly filled."], "members": [{"member": "1.56% of the N sites (1.3×10²¹ cm⁻³)", "note": "It lowers its site's symmetry to the point group 3m. Another site or form lies close, and the other methods might prefer it. In HSE06, r²SCAN, TASK and LAK it has a moment. In HSE06, r²SCAN, TASK and LAK other states lie between the host's edges, so the cell's own gap is narrower.", "HSE06": 1.109, "r²SCAN": 0.474, "TASK": 0.508, "LAK": 0.659}, {"member": "3.12% of the N sites (2.7×10²¹ cm⁻³)", "note": "It lowers its site's symmetry to the point group 3m. Another site or form lies close, and the other methods might prefer it. In HSE06, r²SCAN, TASK and LAK it has a moment. In HSE06, r²SCAN, TASK and LAK other states lie between the host's edges, so the cell's own gap is narrower.", "HSE06": 1.198, "r²SCAN": 0.408, "TASK": 0.448, "LAK": 0.599}, {"member": "6.25% of the N sites (5.3×10²¹ cm⁻³)", "note": "Another site or form lies close, and the other methods might prefer it. In HSE06, r²SCAN, TASK and LAK it has a moment. In HSE06, r²SCAN, TASK and LAK its carriers are neither clearly free nor clearly bound. In HSE06, r²SCAN, TASK and LAK a band edge isn't well defined."}], "agreement": {"margin": 0.01, "all methods": {"on_each_member's_sign": {"agree": 2, "disagree": 0}, "on_each_pair's_order": {"agree": 0, "disagree": 1}}, "r²SCAN against HSE06": {"on_each_member's_sign": {"agree": 2, "disagree": 0}, "on_each_pair's_order": {"agree": 0, "disagree": 1}, "mean_difference": -0.713, "mean_absolute_difference_as_percent_of_the_mean_size": 61.8, "mean_absolute_difference_in_changes_between_members_as_percent_of_their_mean_size": 174.2}, "TASK against HSE06": {"on_each_member's_sign": {"agree": 2, "disagree": 0}, "on_each_pair's_order": {"agree": 0, "disagree": 1}, "mean_difference": -0.675, "mean_absolute_difference_as_percent_of_the_mean_size": 58.6, "mean_absolute_difference_in_changes_between_members_as_percent_of_their_mean_size": 167.4}, "LAK against HSE06": {"on_each_member's_sign": {"agree": 2, "disagree": 0}, "on_each_pair's_order": {"agree": 0, "disagree": 1}, "mean_difference": -0.524, "mean_absolute_difference_as_percent_of_the_mean_size": 45.5, "mean_absolute_difference_in_changes_between_members_as_percent_of_their_mean_size": 167.4}}}, {"quantity": "the change in the gap between the host's band edges, at the undoped lattice, in eV", "methods_and_checks": ["Plane-wave PAW calculations in VASP 6.6.1 (our patched build) of ordered supercells with the undoped lattice, on r²SCAN's structures (with rVV10 in a layered host), with no spin–orbit coupling. Our own script unfolds their bands onto the host's. None of these functionals has the carriers' dynamical screening, which narrows a real doped crystal's gap, and only the hybrid has part of their exchange. The gap's narrowing by carriers missed our check: for Si in β-Ga₂O₃ and Zn in GaAs, HSE06 gave only about 12% of that inferred from measurements, and the meta-GGAs about 5%. For 11 isovalent dopants in tetrahedral hosts and In₂O₃, HSE06's change of gap, with the lattice free, always had the measured sign, and a median error of 0.02 eV, or 18% (15 to 34% in the meta-GGAs). It missed our check on the differences between one host's dopants. The array's shape matters. For 147 dopants in two shapes of cell, scaled to one concentration, r²SCAN's change of gap differed by a median of 0.012 eV (28% of it), and for one in ten by over 0.04 eV, or more than its own size. The edges are the host's own, at Γ and at X, and each is the mean of any states that the dopant splits, at one k-point of the cell. Its own states, a split-off one or another valley may lie further into the gap."], "members": [{"member": "1.56% of the N sites (1.3×10²¹ cm⁻³)", "note": "It lowers its site's symmetry to the point group 3m. Another site or form lies close, and the other methods might prefer it. In HSE06, r²SCAN, TASK and LAK it has a moment. In HSE06, r²SCAN, TASK and LAK other states lie between the host's edges, so the cell's own gap is narrower.", "HSE06": 0.185, "r²SCAN": 0.185, "TASK": 0.183, "LAK": 0.175}, {"member": "3.12% of the N sites (2.7×10²¹ cm⁻³)", "note": "It lowers its site's symmetry to the point group 3m. Another site or form lies close, and the other methods might prefer it. In HSE06, r²SCAN, TASK and LAK it has a moment. In HSE06, r²SCAN, TASK and LAK other states lie between the host's edges, so the cell's own gap is narrower.", "HSE06": 0.433, "r²SCAN": 0.432, "TASK": 0.433, "LAK": 0.412}, {"member": "6.25% of the N sites (5.3×10²¹ cm⁻³)", "note": "Another site or form lies close, and the other methods might prefer it. In HSE06, r²SCAN, TASK and LAK it has a moment. In HSE06, r²SCAN, TASK and LAK its carriers are neither clearly free nor clearly bound. In HSE06, r²SCAN, TASK and LAK a band edge isn't well defined."}], "agreement": {"margin": 0.01, "all methods": {"on_each_member's_sign": {"agree": 2, "disagree": 0}, "on_each_pair's_order": {"agree": 1, "disagree": 0}}, "r²SCAN against HSE06": {"on_each_member's_sign": {"agree": 2, "disagree": 0}, "on_each_pair's_order": {"agree": 1, "disagree": 0}, "mean_difference": -0.0005, "mean_absolute_difference_as_percent_of_the_mean_size": 0.2, "mean_absolute_difference_in_changes_between_members_as_percent_of_their_mean_size": 0.4}, "TASK against HSE06": {"on_each_member's_sign": {"agree": 2, "disagree": 0}, "on_each_pair's_order": {"agree": 1, "disagree": 0}, "mean_difference": -0.001, "mean_absolute_difference_as_percent_of_the_mean_size": 0.3, "mean_absolute_difference_in_changes_between_members_as_percent_of_their_mean_size": 0.8}, "LAK against HSE06": {"on_each_member's_sign": {"agree": 2, "disagree": 0}, "on_each_pair's_order": {"agree": 1, "disagree": 0}, "mean_difference": -0.0155, "mean_absolute_difference_as_percent_of_the_mean_size": 5.0, "mean_absolute_difference_in_changes_between_members_as_percent_of_their_mean_size": 4.4}}}, {"quantity": "the change in the gap once the lattice is free, in eV", "methods_and_checks": ["Plane-wave PAW calculations in VASP 6.6.1 (our patched build) of ordered supercells with the undoped lattice, on r²SCAN's structures (with rVV10 in a layered host), with no spin–orbit coupling. Our own script unfolds their bands onto the host's. None of these functionals has the carriers' dynamical screening, which narrows a real doped crystal's gap, and only the hybrid has part of their exchange. The gap's narrowing by carriers missed our check: for Si in β-Ga₂O₃ and Zn in GaAs, HSE06 gave only about 12% of that inferred from measurements, and the meta-GGAs about 5%. For 11 isovalent dopants in tetrahedral hosts and In₂O₃, HSE06's change of gap, with the lattice free, always had the measured sign, and a median error of 0.02 eV, or 18% (15 to 34% in the meta-GGAs). It missed our check on the differences between one host's dopants. The array's shape matters. For 147 dopants in two shapes of cell, scaled to one concentration, r²SCAN's change of gap differed by a median of 0.012 eV (28% of it), and for one in ten by over 0.04 eV, or more than its own size. The edges are the host's own, at Γ and at X, and each is the mean of any states that the dopant splits, at one k-point of the cell. Its own states, a split-off one or another valley may lie further into the gap. To that is added the undoped host's change of gap, in r²SCAN, under the strain that would free the doped cell."], "members": [{"member": "1.56% of the N sites (1.3×10²¹ cm⁻³)", "note": "It lowers its site's symmetry to the point group 3m. Another site or form lies close, and the other methods might prefer it. In HSE06, r²SCAN, TASK and LAK it has a moment. In HSE06, r²SCAN, TASK and LAK other states lie between the host's edges, so the cell's own gap is narrower.", "HSE06": 0.161, "r²SCAN": 0.161, "TASK": 0.159, "LAK": 0.151}, {"member": "3.12% of the N sites (2.7×10²¹ cm⁻³)", "note": "It lowers its site's symmetry to the point group 3m. Another site or form lies close, and the other methods might prefer it. In HSE06, r²SCAN, TASK and LAK it has a moment. In HSE06, r²SCAN, TASK and LAK other states lie between the host's edges, so the cell's own gap is narrower.", "HSE06": 0.385, "r²SCAN": 0.384, "TASK": 0.385, "LAK": 0.364}, {"member": "6.25% of the N sites (5.3×10²¹ cm⁻³)", "note": "Another site or form lies close, and the other methods might prefer it. In HSE06, r²SCAN, TASK and LAK it has a moment. In HSE06, r²SCAN, TASK and LAK its carriers are neither clearly free nor clearly bound. In HSE06, r²SCAN, TASK and LAK a band edge isn't well defined."}], "agreement": {"margin": 0.01, "all methods": {"on_each_member's_sign": {"agree": 2, "disagree": 0}, "on_each_pair's_order": {"agree": 1, "disagree": 0}}, "r²SCAN against HSE06": {"on_each_member's_sign": {"agree": 2, "disagree": 0}, "on_each_pair's_order": {"agree": 1, "disagree": 0}, "mean_difference": -0.0005, "mean_absolute_difference_as_percent_of_the_mean_size": 0.2, "mean_absolute_difference_in_changes_between_members_as_percent_of_their_mean_size": 0.4}, "TASK against HSE06": {"on_each_member's_sign": {"agree": 2, "disagree": 0}, "on_each_pair's_order": {"agree": 1, "disagree": 0}, "mean_difference": -0.001, "mean_absolute_difference_as_percent_of_the_mean_size": 0.4, "mean_absolute_difference_in_changes_between_members_as_percent_of_their_mean_size": 0.9}, "LAK against HSE06": {"on_each_member's_sign": {"agree": 2, "disagree": 0}, "on_each_pair's_order": {"agree": 1, "disagree": 0}, "mean_difference": -0.0155, "mean_absolute_difference_as_percent_of_the_mean_size": 5.7, "mean_absolute_difference_in_changes_between_members_as_percent_of_their_mean_size": 4.9}}}, {"quantity": "the lattice's mean linear strain over the dopants' density, in Å³", "methods_and_checks": ["r²SCAN in VASP 6.6.1 (our patched build): the stress of an ordered supercell, relaxed at the undoped lattice, over the host's stiffness. Against measured lattices, for 17 dopants in Si, Ge, diamond, GaAs, GaSb and two oxides, the median error in the strain over the dopants' density was 0.25 Å³, or 9%, with every sign right, which passed our check. In those oxides, Nb's in SrTiO₃ was 1% too large, and Sn's in In₂O₃ 37% too small. It has no layered host."], "members": [{"member": "1.56% of the N sites (1.3×10²¹ cm⁻³)", "note": "It lowers its site's symmetry to the point group 3m. Another site or form lies close, and the other methods might prefer it. In HSE06, r²SCAN, TASK and LAK it has a moment. In HSE06, r²SCAN, TASK and LAK other states lie between the host's edges, so the cell's own gap is narrower.", "r²SCAN": 4.6}, {"member": "3.12% of the N sites (2.7×10²¹ cm⁻³)", "note": "It lowers its site's symmetry to the point group 3m. Another site or form lies close, and the other methods might prefer it. In HSE06, r²SCAN, TASK and LAK it has a moment. In HSE06, r²SCAN, TASK and LAK other states lie between the host's edges, so the cell's own gap is narrower.", "r²SCAN": 4.59}, {"member": "6.25% of the N sites (5.3×10²¹ cm⁻³)", "note": "Another site or form lies close, and the other methods might prefer it. In HSE06, r²SCAN, TASK and LAK it has a moment. In HSE06, r²SCAN, TASK and LAK its carriers are neither clearly free nor clearly bound. In HSE06, r²SCAN, TASK and LAK a band edge isn't well defined.", "r²SCAN": 4.56}]}]}